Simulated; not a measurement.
{"formula": "CaZn2Sb2", "space_group": "P-3m1", "property": "electronic permittivity and Born charges", "method": {"name": "HSE06 perturbation theory, with the ions held, on the structure from r²SCAN+rVV10", "program": "dft", "known_error": "In our tests of HSE06 on 19 crystals without moments, the electronic permittivity was typically 2% from the measured one, and at worst 35% too low."}, "notes": ["The indices and the reflectance, at normal incidence, hold well below the gap and above the vibrations, and the polarisability is by Clausius and Mossotti's relation. A single permittivity is a mean over directions, and the single index and the reflectance follow from the mean electronic permittivity. The principal indices are listed lowest first, and the birefringence is their spread.", "Tensors have x along a and y in the plane of a and b, and a Born tensor is that of the atom at its site's listed position, with a row for each direction of the field.", "The structure's stability wasn't tested in HSE06.", "The remaining notes are on the crystal's structure and ground state.", "With spin–orbit coupling a gap in r²SCAN+rVV10 is usually too narrow, so it needn't be nearer the real one than the gap without."], "caution": "Some of these results are doubtful; see the notes after them.", "structure": {"cell": {"a": 4.42, "c": 7.413}, "sites": [["Ca", "1a", 0, 0, 0], ["Zn", "2d", "1/3", "2/3", 0.3684], ["Sb", "2d", "1/3", "2/3", 0.7422]], "relaxed_in": "r²SCAN+rVV10", "starting_structure": "a measured one from the Crystallography Open Database"}, "values": {"electronic_permittivity": 12.4, "refractive_index": 3.51, "principal_refractive_indices": [3.426, 3.559, 3.559], "birefringence": 0.133, "reflectance_below_the_gap": 0.31, "electronic_polarisability_Å3_per_formula_unit": 23.7, "electronic_permittivity_tensor": [[12.7, 0, 0], [0, 12.7, 0], [0, 0, 11.7]], "born_charges_e": [{"site": "Ca", "mean": 2.72, "tensor": [[2.34, 0, 0], [0, 2.34, 0], [0, 0, 3.48]]}, {"site": "Zn", "mean": 1.94, "tensor": [[2.09, 0, 0], [0, 2.09, 0], [0, 0, 1.65]]}, {"site": "Sb", "mean": -3.3, "tensor": [[-3.26, 0, 0], [0, -3.26, 0], [0, 0, -3.4]]}]}, "ground_state": {"method": "r²SCAN+rVV10", "program": "dft", "energy_above_hull_meV_per_atom": 0, "magnetic_order": "none"}, "notes_on_the_results": {"notes": ["Where the gap without exact exchange is narrow or closed, as it is here, HSE06's electronic permittivity can be far off.", "Spin–orbit coupling closes the gap in r²SCAN+rVV10, so these values, which leave it out, may be far off.", "The remaining notes are on the crystal's structure and ground state.", "In r²SCAN+rVV10, a gap as narrow as this crystal's is often half the real one, or less."]}, "run_times": {"this_property": ["HSE06 single point (5 atoms, 75 k-points): 9 s on 16 vCPUs (AMD EPYC).", "HSE06 DFPT permittivity and Born charges with their ground state (5 atoms, 75 k-points, 1,568-point non-uniform k-mesh for the field's response in a reduced basis, 18-point k-mesh for the exact exchange in that response): 13 min on 16 vCPUs (AMD EPYC).", "Together these used 3.5 vCPU-hours."]}}